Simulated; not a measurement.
{"material": "amorphous SiO₂/largely crystalline HfO₂ with an oxide layer of 75% Ta and 25% In", "family": "dipole layers between amorphous silica and largely crystalline hafnia", "design": {"dopant": "In", "codopant": "Ta", "share": 75}, "added_cations_1e14_per_cm2": {"In": 1.81, "Ta": 5.44}, "method": "Learned potentials made this structure. NEP89 quenched the two films, and PET-MAD relaxed them, and then, with every mass set to 25 u, melted the middle of the stack at 5000 K, held it at 3200 K for 4.5 ps, cooled it to 1400 K in 9 ps and then to 100 K, and relaxed it. r²SCAN at 500 eV (PAW, Γ point, dipole correction) then relaxed it for up to 12 steps, towards 0.12 eV/Å. Atoms tagged 0 stayed where the potentials put them, and those tagged 2 moved as one body. The undoped stacks' and crystalline oxides' values were calculated beforehand in the DFT code, with the same PAW files. A threshold shift is the vacuum step of a blank, which is the same stack with a layer of HfO₂, less this stack's.", "check_against_measurements": "This method missed its check: for six elements, differences between mean shifts were 0.32 V off, where 0.25 was allowed and predicting no change gives 0.44. That supports a large change's direction, and not its size. The other quantities are unchecked. No measured shift was compared for In.", "limits": "There is no silicon channel, gate metal or fixed charge, and the layer was put at the interface by hand. The potentials have no explicit long-range electrostatics. PET-MAD's energies favour large dipoles more than r²SCAN's do, so it probably exaggerates differences between layers. The slab's free faces can set its gap. The melt's height is fixed by an assumed volume for each oxide, which the added thickness mostly repeats.", "note": "This is one small glass. Its step scatters from glass to glass by 0.6 to 1.2 V, depending on the layer, so only the mean of many is a prediction. A state's shares are as the DFT code divides it among the atoms, and another division would give other shares.", "zero_of_the_shifts": "The blank only adds HfO₂ to HfO₂, which should shift nothing, yet its vacuum step lies 0.26 ± 0.05 V from that of the stack with no layer, for an unknown cause. So the zero of these shifts is unsure by about that much, and those from the blank were mostly more negative than the measured ones. This layer's mean shift is negative from the blank and positive from the stack with no layer, so the calculation doesn't show which way it moves a threshold.", "threshold_shift_of_all_cells_V": {"mean": -0.148, "standard_error": 0.063, "cells": 125, "mean_from_the_stack_with_no_layer": 0.108}, "left_out_of_the_mean_because": "the gap was under 0.2 eV", "r2SCAN": {"vacuum_step_hafnia_less_silica_eV": -3.471, "slab_gap_eV": 0.074, "highest_filled_state_shares": {"O": 0.94, "Si": 0.06, "Hf": 0.0, "Ta": 0.0, "In": 0.0}, "lowest_empty_state_shares": {"O": 0.35, "Si": 0.01, "Hf": 0.03, "Ta": 0.56, "In": 0.05}, "threshold_shift_V": 1.846, "largest_force_left_eV_per_angstrom": 0.364, "dopants": {"In": {"effective_coordination_number": 4.88, "oxygen_bond_angstrom": 2.113, "share_of_its_oxygens_on_Si": 0.36, "share_of_its_oxygens_on_Hf": 0.64}, "Ta": {"effective_coordination_number": 5.12, "oxygen_bond_angstrom": 1.937, "share_of_its_oxygens_on_Si": 0.28, "share_of_its_oxygens_on_Hf": 0.52}}, "Si_O_Si_bridges": 42, "oxygens_on_one_Si": 12, "O_O_bonds": 0}, "structure_from_the_learned_potentials": {"cell_angstrom": [10.5, 10.5, 30.0], "elements": "O Si O O O O O O O O O O O Si Si Si O O Si Si O O O O Si Si O Si Si O Si O Si O O O O Si O Si Si O O O Si O O O O O Si O O O O O O O Si O Si O Si O O Si Si Si Si O O O O Hf O O O Hf O O O Hf O O Hf O O Hf Hf O O Hf O O O O Hf O O O O Hf Hf O Hf O Hf Hf O Hf O O O Hf O O Hf O O Hf O O O Hf Hf O Hf O O O O Hf Hf O O Hf O O O O O Hf O O O Ta In O Ta O O Ta O Ta O O O Ta O O O O In O O O O O Ta O", "tags": "10011000111011110011001000001110011011000111110101101001111000011100110012112122211122112221111112212122222121121222112122112111221221122111222111111111111111111111111111", "positions_angstrom": [[6.299, 10.334, 15.401], [8.002, 7.991, 6.328], [7.133, 3.147, 7.699], [7.942, 6.448, 9.629], [0.94, 6.24, 10.648], [8.863, 3.274, 5.791], [6.727, 7.056, 5.941], [1.797, 2.548, 8.778], [9.796, 5.319, 12.562], [1.869, 2.076, 15.406], [2.906, 8.0, 10.009], [3.029, 1.208, 6.864], [8.942, 8.823, 13.45], [5.171, 8.886, 12.328], [0.297, 2.42, 11.748], [4.732, 5.785, 11.875], [7.755, 9.486, 5.666], [6.931, 1.698, 5.442], [8.208, 5.256, 12.737], [4.827, 9.6, 15.25], [6.109, 5.636, 8.074], [7.339, 0.576, 7.802], [3.95, 0.217, 16.038], [2.779, 5.827, 8.68], [5.842, 5.8, 6.487], [6.678, 1.872, 8.569], [9.803, 2.257, 8.247], [6.895, 0.259, 6.244], [4.278, 8.788, 9.673], [0.845, 8.134, 14.664], [0.81, 5.314, 11.965], [10.271, 7.116, 8.459], [10.006, 3.238, 6.928], [0.808, 4.342, 14.83], [7.417, 4.121, 11.929], [5.298, 10.439, 6.246], [5.748, 5.473, 10.676], [7.721, 2.574, 11.496], [10.113, 4.796, 7.374], [2.876, 5.554, 7.08], [8.895, 7.682, 9.118], [6.994, 2.096, 10.138], [9.291, 2.676, 11.272], [6.816, 9.169, 12.285], [8.211, 8.25, 12.074], [0.741, 1.312, 10.695], [8.03, 8.326, 7.913], [3.299, 5.621, 11.2], [1.516, 6.285, 6.495], [4.569, 9.555, 13.661], [0.563, 2.746, 14.786], [4.183, 9.732, 8.412], [7.295, 1.652, 12.739], [0.881, 2.665, 6.279], [4.234, 6.1, 6.356], [8.93, 8.48, 10.626], [4.909, 7.305, 12.426], [4.582, 9.625, 11.042], [2.451, 6.461, 10.088], [3.01, 3.944, 6.886], [10.464, 6.344, 7.035], [6.355, 4.455, 5.672], [4.367, 0.51, 7.449], [1.184, 3.783, 11.669], [0.648, 10.476, 8.432], [6.338, 6.349, 9.464], [2.219, 2.569, 7.198], [7.271, 3.165, 6.086], [0.577, 1.426, 9.027], [5.546, 7.774, 9.507], [9.401, 7.14, 6.029], [5.075, 1.674, 8.352], [5.695, 7.351, 18.441], [9.208, 10.134, 24.13], [3.992, 10.126, 20.578], [0.568, 7.546, 20.445], [5.707, 8.67, 22.737], [7.341, 8.751, 18.552], [2.207, 0.893, 22.55], [2.208, 3.418, 22.738], [7.458, 0.927, 24.506], [9.278, 6.223, 20.483], [8.82, 10.203, 18.369], [0.52, 10.083, 20.129], [7.456, 7.551, 23.026], [3.956, 6.178, 24.498], [7.709, 4.966, 14.288], [2.339, 0.736, 20.429], [2.208, 10.135, 24.131], [3.959, 8.986, 24.558], [9.206, 0.887, 22.547], [4.057, 3.366, 19.142], [7.554, 1.948, 20.782], [9.435, 2.181, 18.822], [3.91, 7.062, 20.938], [4.006, 2.479, 17.301], [8.941, 5.854, 17.238], [3.958, 0.928, 24.501], [2.208, 8.668, 22.739], [8.113, 7.951, 16.537], [5.708, 6.144, 22.545], [5.648, 1.292, 16.933], [3.957, 2.303, 23.031], [9.207, 3.413, 22.742], [5.708, 4.887, 24.127], [7.454, 3.737, 24.556], [3.956, 7.554, 23.028], [0.458, 3.609, 19.528], [7.456, 8.985, 24.553], [5.732, 0.505, 20.4], [3.893, 2.173, 20.872], [0.459, 3.734, 24.556], [5.697, 1.982, 18.964], [5.708, 10.136, 24.13], [9.209, 8.664, 22.738], [0.455, 6.176, 24.506], [9.171, 0.681, 20.337], [0.539, 0.607, 17.223], [9.211, 6.137, 22.546], [2.186, 6.207, 20.418], [2.202, 6.142, 22.548], [3.958, 3.737, 24.556], [8.815, 7.159, 18.756], [2.437, 1.175, 17.029], [0.457, 7.548, 23.032], [2.476, 10.018, 18.47], [7.408, 3.276, 18.979], [2.417, 4.35, 19.827], [0.458, 8.984, 24.558], [7.457, 6.178, 24.498], [2.06, 2.117, 18.882], [2.207, 4.886, 24.13], [7.456, 2.3, 23.032], [0.388, 2.04, 20.938], [5.824, 4.289, 19.842], [0.458, 2.299, 23.03], [5.707, 3.42, 22.736], [7.483, 7.18, 20.913], [4.075, 5.202, 18.218], [7.433, 9.843, 20.396], [5.71, 0.894, 22.549], [9.208, 4.885, 24.13], [0.455, 0.925, 24.502], [7.502, 4.587, 17.416], [5.258, 5.674, 15.937], [4.216, 6.729, 17.226], [5.711, 6.265, 20.339], [0.008, 4.923, 18.009], [5.934, 4.46, 14.746], [0.201, 8.485, 17.176], [5.782, 2.748, 15.304], [1.133, 8.76, 18.763], [4.627, 8.234, 16.023], [1.208, 6.212, 14.896], [5.936, 10.141, 18.203], [0.264, 2.052, 13.339], [0.435, 5.072, 20.894], [9.661, 8.482, 15.498], [4.949, 4.789, 13.162], [2.61, 6.356, 16.071], [7.51, 1.946, 17.216], [1.716, 6.06, 13.109], [7.692, 0.102, 13.87], [9.054, 10.363, 15.506], [2.452, 7.352, 18.618], [9.754, 2.493, 15.732], [7.709, 6.748, 12.367], [9.805, 6.419, 15.46], [9.296, 1.156, 17.032], [8.703, 4.441, 19.948]]}, "structure_after_r2SCAN": {"cell_angstrom": [10.5, 10.5, 30.0], "elements": "O Si O O O O O O O O O O O Si Si Si O O Si Si O O O O Si Si O Si Si O Si O Si O O O O Si O Si Si O O O Si O O O O O Si O O O O O O O Si O Si O Si O O Si Si Si Si O O O O Hf O O O Hf O O O Hf O O Hf O O Hf Hf O O Hf O O O O Hf O O O O Hf Hf O Hf O Hf Hf O Hf O O O Hf O O Hf O O Hf O O O Hf Hf O Hf O O O O Hf Hf O O Hf O O O O O Hf O O O Ta In O Ta O O Ta O Ta O O O Ta O O O O In O O O O O Ta O", "tags": "10011000111011110011001000001110011011000111110101101001111000011100110012112122211122112221111112212122222121121222112122112111221221122111222111111111111111111111111111", "positions_angstrom": [[6.372, 10.427, 15.364], [8.002, 7.991, 6.328], [7.133, 3.147, 7.699], [7.969, 6.441, 9.642], [1.017, 6.25, 10.67], [8.863, 3.274, 5.791], [6.727, 7.056, 5.941], [1.797, 2.548, 8.778], [9.909, 5.29, 12.614], [1.816, 1.758, 15.159], [2.957, 8.018, 10.05], [3.029, 1.208, 6.864], [9.142, 8.915, 13.302], [5.251, 8.958, 12.292], [0.238, 2.5, 11.608], [4.826, 5.85, 11.91], [7.755, 9.486, 5.666], [6.931, 1.698, 5.442], [8.316, 5.294, 12.803], [4.889, 9.752, 15.163], [6.109, 5.636, 8.074], [7.339, 0.576, 7.802], [4.035, 0.343, 16.011], [2.779, 5.827, 8.68], [5.842, 5.8, 6.487], [6.678, 1.872, 8.569], [9.803, 2.257, 8.247], [6.895, 0.259, 6.244], [4.317, 8.8, 9.665], [1.067, 8.027, 14.511], [0.898, 5.269, 11.934], [10.271, 7.116, 8.459], [10.006, 3.238, 6.928], [1.063, 4.211, 14.83], [7.445, 4.08, 12.203], [5.298, 10.439, 6.246], [5.884, 5.485, 10.759], [7.808, 2.663, 11.437], [10.113, 4.796, 7.374], [2.876, 5.554, 7.08], [8.895, 7.682, 9.118], [6.978, 2.204, 10.135], [9.318, 3.041, 11.063], [6.901, 9.181, 12.334], [8.3, 8.292, 12.027], [0.584, 1.296, 10.654], [8.03, 8.326, 7.913], [3.43, 5.649, 11.17], [1.516, 6.285, 6.495], [4.628, 9.694, 13.588], [0.61, 2.68, 14.653], [4.183, 9.732, 8.412], [7.642, 1.543, 12.55], [0.881, 2.665, 6.279], [4.234, 6.1, 6.356], [8.949, 8.525, 10.57], [4.966, 7.387, 12.434], [4.684, 9.676, 10.995], [2.522, 6.476, 10.088], [3.01, 3.944, 6.886], [10.464, 6.344, 7.035], [6.355, 4.455, 5.672], [4.367, 0.51, 7.449], [1.286, 3.75, 11.617], [0.722, 10.436, 8.39], [6.369, 6.333, 9.468], [2.219, 2.569, 7.198], [7.271, 3.165, 6.086], [0.576, 1.359, 8.953], [5.564, 7.75, 9.534], [9.401, 7.14, 6.029], [5.075, 1.674, 8.352], [5.757, 7.608, 18.327], [9.227, 10.47, 23.947], [4.025, 10.452, 20.568], [0.53, 7.85, 20.083], [5.727, 9.007, 22.554], [7.347, 8.939, 18.876], [2.227, 1.23, 22.367], [2.228, 3.755, 22.556], [7.478, 1.264, 24.323], [9.308, 6.496, 20.226], [8.917, 10.228, 18.436], [0.591, 10.397, 20.063], [7.476, 7.888, 22.844], [3.976, 6.514, 24.315], [7.84, 5.172, 14.398], [2.373, 1.018, 20.267], [2.228, 10.472, 23.948], [3.978, 9.322, 24.375], [9.225, 1.224, 22.364], [4.058, 3.681, 18.973], [7.582, 2.258, 20.614], [9.494, 2.332, 18.669], [3.906, 7.406, 20.774], [3.994, 2.698, 17.139], [8.882, 5.988, 16.944], [3.978, 1.264, 24.319], [2.228, 9.005, 22.556], [8.22, 7.741, 15.933], [5.728, 6.481, 22.362], [5.674, 1.439, 16.848], [3.977, 2.639, 22.848], [9.227, 3.75, 22.559], [5.727, 5.223, 23.944], [7.474, 4.074, 24.374], [3.976, 7.89, 22.845], [0.477, 3.872, 19.346], [7.476, 9.322, 24.37], [5.73, 0.844, 20.267], [3.959, 2.486, 20.659], [0.479, 4.071, 24.374], [5.709, 2.278, 18.764], [5.728, 10.473, 23.947], [9.229, 9.001, 22.556], [0.475, 6.512, 24.324], [9.235, 0.947, 20.258], [0.608, 0.467, 17.31], [9.231, 6.474, 22.363], [2.262, 6.504, 20.066], [2.222, 6.478, 22.365], [3.978, 4.073, 24.373], [8.653, 7.295, 18.471], [2.469, 1.321, 16.934], [0.477, 7.885, 22.849], [2.618, 10.323, 18.446], [7.479, 3.453, 18.804], [2.395, 4.5, 19.806], [0.478, 9.321, 24.375], [7.477, 6.515, 24.315], [2.017, 2.387, 18.674], [2.227, 5.222, 23.947], [7.476, 2.637, 22.849], [0.393, 2.359, 20.79], [5.894, 4.535, 19.599], [0.478, 2.636, 22.848], [5.727, 3.756, 22.553], [7.477, 7.57, 20.662], [3.932, 5.747, 18.58], [7.452, 10.188, 20.508], [5.73, 1.23, 22.366], [9.227, 5.222, 23.947], [0.475, 1.262, 24.319], [7.532, 4.576, 17.099], [5.287, 5.672, 16.142], [4.269, 6.948, 17.146], [5.666, 6.48, 20.182], [-0.015, 5.147, 17.836], [6.089, 4.584, 14.851], [0.161, 8.53, 16.98], [5.932, 2.821, 15.235], [1.068, 9.164, 18.521], [4.634, 8.367, 15.909], [1.407, 6.122, 14.831], [6.004, 10.358, 18.302], [0.075, 2.153, 13.221], [0.464, 5.435, 20.645], [9.823, 8.422, 15.234], [5.071, 4.98, 13.305], [2.761, 6.305, 16.081], [7.597, 1.882, 17.148], [1.888, 5.923, 13.06], [7.824, 0.128, 13.85], [9.171, 10.355, 15.478], [2.424, 7.777, 18.363], [9.881, 2.481, 15.738], [7.857, 6.781, 12.372], [10.059, 6.345, 15.318], [9.352, 1.138, 16.957], [8.703, 4.696, 19.768]]}, "run_times": ["melt and quench of 2 cells with the learned potential PET-MAD, 64 runs (170 atoms): 2,376 to 5,275 s each on 4 vCPUs (AMD EPYC, Intel Xeon).", "r²SCAN relaxation, 128 runs (170 atoms): 103 to 959 s each on 16 vCPUs (AMD EPYC, Intel Xeon).", "HSE06 single point, 4 runs (170 atoms): 453 to 756 s each on 16 vCPUs (AMD EPYC, Intel Xeon)."]}